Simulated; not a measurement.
{"formula": "Sc5Pt6Sn", "space_group": "Immm", "property": "Bader charges", "method": {"name": "r²SCAN, with Bader's analysis of the density", "program": "our DFT code", "known_error": "In our tests on over 100 crystals, our DFT code's and VASP's mean charges of an element differed by 0.01 e in the median, and by about 0.3 e at most, in perchlorates, where our DFT code's match a calculation with all the electrons."}, "notes": ["A Bader charge is not an oxidation state: in a salt it's usually smaller, and in an alloy it also counts how the atoms share the space.", "Our own script averages the atoms' charges, and gives any maximum of the density on a bond between two like atoms of a non-metal or metalloid to those atoms.", "Electrons between the atoms, as in an electride, count as an atom's unless the density has a maximum there.", "The values leave out spin–orbit coupling."], "structure": {"cell": {"a": 4.612, "b": 6.669, "c": 13.882}, "sites": [["Sc", "2a", 0, 0, 0], ["Sc", "4i", 0, 0, 0.3397], ["Sc", "4j", 0.5, 0, 0.1688], ["Pt", "4h", 0, 0.2729, 0.5], ["Pt", "8l", 0, 0.2418, 0.1739], ["Sn", "2d", 0.5, 0, 0.5]], "relaxed_in": "r²SCAN", "starting_structure": "a calculated one from the Alexandria database"}, "values": {"mean_charges_e": {"Sc": 1.69, "Pt": -1.48, "Sn": 0.44}, "mean_basin_volumes_Å3": {"Sc": 9.9, "Pt": 24.1, "Sn": 18.9}}, "ground_state": {"method": "r²SCAN", "program": "our DFT code", "energy_above_hull_meV_per_atom": 45, "magnetic_order": "none"}, "run_times": {"this_property": ["Our DFT code, r²SCAN single point with Bader charges (12 atoms, 432 k-points): 12 s on 16 vCPUs (AMD EPYC)."]}}